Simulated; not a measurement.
{"formula": "MgGa2Se2S2", "space_group": "R-3m", "property": "point defect", "of": {"defect": "F on Se's site"}, "method": {"name": "r²SCAN+rVV10 supercell at one k-point, searched from several starting structures in PBEsol, corrected for its size, and set against HSE06's band edges", "program": "VASP 6.6.1, with our DFT code for the band edges and the permittivity, and pydefect 0.10.1 for the correction"}, "notes": ["Charges from +1 to −1 were calculated, in a supercell of 49 atoms whose images lie 10.1 Å apart. There, at one mean-value k-point, away from Γ, VASP relaxed ten defect structures with PBEsol, and then, with r²SCAN+rVV10, the best at each charge that the defect held. A relaxation stops, often at its first step in the second functional, once it is predicted to gain under 4 meV more in the first or 8 meV in the second, and that gain is counted. One that runs out of steps may have up to 50 meV left. The size correction (after Kumagai and Oba) uses a static permittivity of 6.6 to 10.4 by axis.", "F₂ is taken as no richer than at 1000 K and 1 bar, and all else is at 0 K.", "Only the nearest neighbours are listed, so longer bonds may be left out.", "The remaining notes are on the crystal's structure and ground state.", "The gap in r²SCAN+rVV10 is typically 20 to 30% too narrow, by our tests."], "caution": "Some of these results are doubtful; see the notes after them.", "values": {"host_band_gap_eV": 2.38, "stable_charges": null, "transition_levels": [{"charges": "+1/0", "above_valence_band_eV": null, "below_conduction_band_eV": null}, {"charges": "0/-1", "above_valence_band_eV": null, "below_conduction_band_eV": null}], "formation_energy_with_fermi_level_at_valence_band_top_eV": {"+1": 1.37, "0": null, "-1": 4.33}, "formation_energy_with_fermi_level_in_mid_gap_eV": null, "growth_for_these_energies": {"favours_the_defect": "most", "chemical_potentials_from_elements_at_0_K_eV": {"F": -4.5, "Se": -0.79}, "in_equilibrium_with": ["solid MgF₂ from the Materials Project", "solid GaS from the Materials Project"]}, "unpaired_electrons": {"+1": 0, "0": 1, "-1": 0}}, "structure": {"cell": {"a": 3.806, "c": 37.604}, "sites": [["Mg", "3a", 0, 0, 0], ["Ga", "6c", 0, 0, 0.2401], ["Se", "6c", 0, 0, 0.1227], ["S", "6c", 0, 0, 0.2982]], "relaxed_in": "r²SCAN+rVV10", "starting_structure": "a calculated one, made by putting other elements into a structure from the Materials Project or the Crystallography Open Database and relaxing it with the learned potential PET-OMat"}, "ground_state": {"method": "r²SCAN+rVV10", "program": "our DFT code", "energy_above_hull_meV_per_atom": 0, "magnetic_order": "none"}, "notes_on_the_results": {"notes": ["Aligned by the mean electrostatic potential, HSE06's valence-band top lies 0.36 eV below r²SCAN+rVV10's, and its conduction-band bottom 0.21 eV above r²SCAN+rVV10's, whose gap is 1.81 eV with the supercell's settings. Unless it is said below, a deep level stays put while those edges move, so its depth changes by that edge's shift.", "At a charge of +1, it has 2 Ga at 2.01 Å, where Se had 3 Ga at 2.46 Å (of which 1 Ga is now 3.44 Å away), and lies 0.9 Å off the site. At a charge of −1, it has 2 Ga at 1.92 to 2.07 Å, where Se had 3 Ga at 2.46 Å (of which 1 Ga is now 3.07 Å away), and lies 1.1 Å off the site, and one Ga atom has moved 0.8 Å towards the defect's site. At a charge of 0 the defect has the localised electron. 41% of its orbital is on one Ga, with 14% on one S and 21% in all on two Se nearby. The Ga's bond to F, of 2.00 Å, lengthens by 0.90 Å, its bond to S, of 2.16 Å, lengthens by 0.06 Å, and its 2 bonds to Se, of 2.43 to 2.49 Å, lengthen by between 0.05 and 0.12 Å.", "The following capture's numbers are only for information, and aren't settled, since the energy of one of its two charges isn't. At a charge of 0 the defect can capture a hole from the valence-band top, which frees 1.44 eV. The atoms then move, by 8.3 amu^½ Å in mass-weighted distance, and give 0.89 eV to phonons, so the emission peaks at 0.55 eV. Of that relaxation, 0.13 eV is the correction for the cell's size, mostly for the ions' polarisation beyond it. The motion and its forces are only those within the cell. By the forces that set off that motion, the phonons' mean energy is 23 meV, and so the Huang–Rhys factor is 39. That makes the band 0.34 eV wide at half its height in the cold, and 0.52 eV at 300 K. The two states' parabolas cross 0.08 eV up, which is the classical barrier to capture without light. Any error in HSE06's gap passes into these energies.", "At a charge of 0 the electron is loosely trapped. In our tests such ones came out up to 1.1 eV deeper than in HSE06, so that charge's energy and levels aren't settled. That charge may be the lowest in mid-gap, so the energy there isn't settled.", "These numbers aren't settled, and are only for information. The charges that came out stable are +1, 0 and −1. With the Fermi level at the valence-band top, the formation energy came out at 2.81 eV at a charge of 0. A localised carrier's energy is from an orbital of the distorted cell without it, and moves with its band edge from r²SCAN to HSE06. Counted from the valence-band top, the runs put the level (+1/0) at 1.44 eV and the level (0/−1) at 1.52 eV. In mid-gap the formation energy came out at 2.56 eV."], "on_the_method": {"known_error": "Twenty donors' levels were 0.15 eV from measured ones on average, but the seven deeper than 0.1 eV were 0.4 off and the worst 1.4; formation energies were 0.5 eV off for Schottky and Frenkel pairs, nearly all in halides, and a like calculation of neutral oxygen vacancies was 0.8 eV off."}}, "run_times": {"this_property": ["Our DFT code, r²SCAN single point, 2 runs (7 atoms): 6 s (100 k-points) and 8 s (256 k-points) on 4 vCPUs (AMD EPYC).", "Our DFT code, r²SCAN single point with band energies, 2 runs (7 atoms, 100 k-points): 6 s (bands at 3 k-points) and 10 s (bands at 59 k-points) on 4 vCPUs (AMD EPYC).", "Our DFT code, HSE06 single point with band energies (7 atoms, 100 k-points, bands at 2 k-points): 6.7 min on 16 vCPUs (AMD EPYC).", "Our DFT code, r²SCAN single point with band energies (7 atoms, 128 k-points, bands at 4 k-points): 10 s on 4 vCPUs (Intel Xeon).", "Our DFT code, r²SCAN DFPT Γ-point phonons, permittivity and Born charges with their ground state (7 atoms, 98 k-points, further k-points of its own for the field's response): 14 s on 16 vCPUs (AMD EPYC).", "pydefect, finite-size charge corrections, 17 runs: 2 to 3 s each on 4 vCPUs (AMD EPYC), summing to 38 s.", "Its runs, timed or not, include those on the perfect crystal, and any on an element, but not those behind its hull of competing phases."]}}